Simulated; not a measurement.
{"formula": "Bi17W3O34", "space_group": "P1", "property": "orbital make-up of the electronic states", "method": {"name": "r²SCAN+U (U = 3 eV on W), with Löwdin's projections of the states", "program": "our DFT code", "known_error": "In our tests on eleven compounds of Cr to Ni, VASP's U, which acts on other orbitals than our DFT code's, gave the d states 1 to 9 points more of the valence edge, in one made the lowest empty state another band's, and moved the d states' centre up by up to 0.4 eV and the anion's p down by up to 0.6 in the five where those were compared, while another choice of orbitals often changes a share by 10 to 60% of itself."}, "notes": ["Our DFT code projects the states on free atoms' orbitals, made orthogonal by Löwdin's method, and our own script averages over energy, so counts and shares are approximate.", "A shell's centre is the mean energy of the middle 80% of its filled states, over all its element's atoms, and its marks are the means around their 10% and 90% points. Its count includes its share of the bonds, so a formally empty shell has one too.", "What a shell has below the lowest energy that is counted, as in the 2s bands of N, O and F, is left out, so its count can be short.", "Energies are from the valence-band top, and states are counted down to −12 eV, or −17 for Bi 6s. A shell may have gaps between its marks, so its centre is a mean and needn't be a level. Weight in a distant band can pull a mark far out, and the centre too.", "The U lowers the filled states of the shell that it acts on and raises the empty ones, so these figures depend on its size.", "The shares of the highest filled and the lowest empty state are means over any states that are degenerate with them. Those within 0.3 eV can differ, since a flatter band nearby can outweigh that state.", "The rest of the states lies in shells that aren't named, such as most elements' outer s, or in no orbital, as between the atoms. Most metals' empty p shells aren't projected on, so their neighbours' counts and shares take in part of that weight.", "These states are calculated without spin–orbit coupling, which would split Bi 6p and W 5d.", "The remaining notes are on the crystal's structure and ground state.", "The gap in r²SCAN+U may be too narrow, but a U on Mo or W can also open a gap in a crystal that is really a metal.", "The magnetic orders were compared without spin–orbit coupling, which is strong on W, and can change which is lowest.", "r²SCAN+U can choose the wrong magnetic order, or give one to a crystal that really has none.", "A U can give moments to a compound with one d electron that really has none, as it does the metal SrVO₃, and VO₂, whose ions really pair."], "caution": "The crystal's structure or ground state is in some doubt; see the notes after the results.", "values": {"filled_shells": {"Bi 6s": {"electrons_per_atom": 1.7, "centre_eV": -9.2, "lower_mark_eV": -11.1, "upper_mark_eV": -2.0}, "Bi 6p": {"electrons_per_atom": 1.4, "centre_eV": -4.52, "lower_mark_eV": -6.2, "upper_mark_eV": -2.1}, "W 5d": {"electrons_per_atom": 3.1, "centre_eV": -5.24, "lower_mark_eV": -6.4, "upper_mark_eV": -2.3}, "O 2p": {"electrons_per_atom": 5.0, "centre_eV": -3.66, "lower_mark_eV": -6.6, "upper_mark_eV": -1.8}}, "shares_within_0.3_eV_of_the_valence_band_top_percent": {"W 5d": 49, "O 2p": 34, "Bi 6p": 13, "Bi 6s": 1, "the rest": 3}, "shares_within_0.3_eV_of_the_conduction_band_bottom_percent": {"Bi 6p": 55, "O 2p": 16, "W 5d": 12, "Bi 6s": 4, "the rest": 13}, "shares_of_the_highest_filled_state_percent": {"W 5d": 49, "O 2p": 35, "Bi 6p": 12, "Bi 6s": 1, "the rest": 3}, "shares_of_the_lowest_empty_state_percent": {"Bi 6p": 58, "O 2p": 17, "W 5d": 6, "Bi 6s": 5, "the rest": 14}, "other_spins_edge_below_the_valence_band_top_eV": 1.07, "other_spins_edge_above_the_conduction_band_bottom_eV": 0.01, "top_and_bottom_have_opposite_spins": true}, "structure": {"cell": {"a": 10.341, "b": 10.463, "c": 10.461, "alpha": 108.44, "beta": 105.95, "gamma": 113.5}, "sites": [["Bi", "1a", 0, 0, 0], ["Bi", "1a", 0.0115, 0.3308, 0.8562], ["Bi", "1a", 0.1686, 0.063, 0.6854], ["Bi", "1a", 0.2251, 0.387, 0.5405], ["Bi", "1a", 0.2546, 0.7393, 0.4792], ["Bi", "1a", 0.335, 0.103, 0.3966], ["Bi", "1a", 0.411, 0.8191, 0.1866], ["Bi", "1a", 0.4549, 0.1437, 0.0653], ["Bi", "1a", 0.5175, 0.4861, 0.9263], ["Bi", "1a", 0.5844, 0.848, 0.8497], ["Bi", "1a", 0.6783, 0.5384, 0.6707], ["Bi", "1a", 0.715, 0.9201, 0.5848], ["Bi", "1a", 0.7627, 0.2514, 0.457], ["Bi", "1a", 0.8078, 0.5926, 0.359], ["Bi", "1a", 0.8768, 0.9402, 0.2773], ["Bi", "1a", 0.9031, 0.3014, 0.1601], ["Bi", "1a", 0.9681, 0.6614, 0.083], ["W", "1a", 0.0783, 0.6682, 0.7689], ["W", "1a", 0.3243, 0.4261, 0.2467], ["W", "1a", 0.6215, 0.2153, 0.8178], ["O", "1a", 0.05, 0.9364, 0.2024], ["O", "1a", 0.064, 0.2517, 0.0797], ["O", "1a", 0.1554, 0.8752, 0.8316], ["O", "1a", 0.1778, 0.6722, 0.9479], ["O", "1a", 0.1985, 0.6453, 0.6787], ["O", "1a", 0.2218, 0.5031, 0.3558], ["O", "1a", 0.2881, 0.272, 0.667], ["O", "1a", 0.2765, 0.7947, 0.3016], ["O", "1a", 0.2942, 0.2906, 0.372], ["O", "1a", 0.3264, 0.5337, 0.1437], ["O", "1a", 0.3311, 0.2602, 0.1139], ["O", "1a", 0.4476, 0.0638, 0.6453], ["O", "1a", 0.3851, 0.0226, 0.2101], ["O", "1a", 0.517, 0.276, 0.9359], ["O", "1a", 0.4984, 0.8075, 0.6099], ["O", "1a", 0.5429, 0.6063, 0.7883], ["O", "1a", 0.5255, 0.5514, 0.3845], ["O", "1a", 0.5928, 0.2839, 0.5137], ["O", "1a", 0.6421, 0.4118, 0.8101], ["O", "1a", 0.66, 0.1187, 0.9462], ["O", "1a", 0.6391, 0.9975, 0.4022], ["O", "1a", 0.6779, 0.3311, 0.2518], ["O", "1a", 0.7632, 0.6424, 0.1138], ["O", "1a", 0.7763, 0.8838, 0.7923], ["O", "1a", 0.7586, 0.1486, 0.7271], ["O", "1a", 0.8167, -0.0223, 0.0711], ["O", "1a", 0.8706, 0.3852, 0.9881], ["O", "1a", 0.8921, 0.5881, 0.5779], ["O", "1a", 0.9128, 0.6739, 0.8614], ["O", "1a", 0.9896, 0.1959, 0.4033], ["O", "1a", 1.0184, 0.8951, 0.4581], ["O", "1a", 0.9463, 0.4129, 0.6941], ["O", "1a", 0.9771, 0.568, 0.2991], ["O", "1a", 0.9934, 0.1076, 0.7137]], "relaxed_in": "r²SCAN+U (U = 3 eV on W)", "starting_structure": "a calculated one from the Materials Project"}, "ground_state": {"method": "r²SCAN+U", "program": "our DFT code", "energy_above_hull_meV_per_atom": 49, "magnetic_order": "ferromagnetic", "kind_of_order_is_decided_in_this_method": false}, "notes_on_the_results": {"notes": ["The remaining notes are on the crystal's structure and ground state.", "The crystal's relaxation moved far from the starting structure.", "The magnetic order is undecided, since the lowest states are too close to rank with confidence. The spins lie 10.3 Å or more apart and hardly couple, so they would be paramagnetic at all but the lowest temperatures.", "The electrons with a U may settle in several states, and this is the lowest that a search found in this cell.", "The ground state's band edges weren't searched for again with spin–orbit coupling, so its gap with that may be too wide."]}, "run_times": {"this_property": ["Our DFT code, r²SCAN+U single point with density of states (54 atoms, 3×3×3 k-mesh, 7×7×7 k-mesh for the density of states, spin-polarised): 41 min on 16 vCPUs (AMD EPYC)."]}}